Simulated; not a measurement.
{"material": "amorphous SiO₂/largely crystalline HfO₂ with an oxide layer of 50% Hg and 50% Ta", "family": "dipole layers between amorphous silica and largely crystalline hafnia", "design": {"dopant": "Hg", "codopant": "Ta", "share": 50}, "added_cations_1e14_per_cm2": {"Hg": 3.63, "Ta": 3.63}, "method": "Learned potentials made this structure. NEP89 quenched the two films, and PET-MAD relaxed them, and then, with every mass set to 25 u, melted the middle of the stack at 5000 K, held it at 3200 K for 4.5 ps, cooled it to 1400 K in 9 ps and then to 100 K, and relaxed it. r²SCAN at 500 eV (PAW, Γ point, dipole correction) then relaxed it for up to 12 steps, towards 0.12 eV/Å. Atoms tagged 0 stayed where the potentials put them, and those tagged 2 moved as one body. The undoped stacks' and crystalline oxides' values were calculated beforehand in the DFT code, with the same PAW files. A threshold shift is the vacuum step of a blank, which is the same stack with a layer of HfO₂, less this stack's.", "check_against_measurements": "This method missed its check: for six elements, differences between mean shifts were 0.32 V off, where 0.25 was allowed and predicting no change gives 0.44. That supports a large change's direction, and not its size. The other quantities are unchecked. No measured shift was compared for Hg.", "limits": "There is no silicon channel, gate metal or fixed charge, and the layer was put at the interface by hand. The potentials have no explicit long-range electrostatics. PET-MAD's energies favour large dipoles more than r²SCAN's do, so it probably exaggerates differences between layers. The slab's free faces can set its gap. The melt's height is fixed by an assumed volume for each oxide, which the added thickness mostly repeats.", "note": "This is one small glass. Its step scatters from glass to glass by 0.6 to 1.2 V, depending on the layer, so only the mean of many is a prediction. A state's shares are as the DFT code divides it among the atoms, and another division would give other shares.", "zero_of_the_shifts": "The blank only adds HfO₂ to HfO₂, which should shift nothing, yet its vacuum step lies 0.26 ± 0.05 V from that of the stack with no layer, for an unknown cause. So the zero of these shifts is unsure by about that much, and those from the blank were mostly more negative than the measured ones.", "r2SCAN": {"vacuum_step_hafnia_less_silica_eV": -0.394, "slab_gap_eV": 1.334, "highest_filled_state_shares": {"O": 0.95, "Si": 0.0, "Hf": 0.05, "Hg": 0.0, "Ta": 0.0}, "lowest_empty_state_shares": {"O": 0.46, "Si": 0.03, "Hf": 0.0, "Hg": 0.5, "Ta": 0.01}, "threshold_shift_V": -1.225, "largest_force_left_eV_per_angstrom": 0.082, "dopants": {"Hg": {"effective_coordination_number": 2.74, "oxygen_bond_angstrom": 2.137, "share_of_its_oxygens_on_Si": 0.6, "share_of_its_oxygens_on_Hf": 0.3}, "Ta": {"effective_coordination_number": 4.59, "oxygen_bond_angstrom": 1.918, "share_of_its_oxygens_on_Si": 0.26, "share_of_its_oxygens_on_Hf": 0.63}}, "Si_O_Si_bridges": 40, "oxygens_on_one_Si": 16, "O_O_bonds": 0}, "structure_from_the_learned_potentials": {"cell_angstrom": [10.5, 10.5, 30.0], "elements": "O O O O O O Si Si O Si Si O Si Si O O O Si O O O O O Si O Si O O O O O O Si O O Si Si Si O Si O O O O Si O O O Si O O Si Si Si O Si O O O Si O Si O O O Si O O O Si O O O Hf O Hf O O Hf O O O O O Hf Hf O O O O O O Hf O Hf O O O O Hf O O O O O O Hf Hf Hf Hf O O Hf O O O Hf Hf O O O Hf O O O Hf Hf Hf O Hf O O O Hf Hf O O Hf O O O O O Hf O O Hg Ta Ta O O Ta O O O Ta Hg Hg O O O O O O O Hg", "tags": "0100101101011100000011111000011001011101100101010000111000100011111111112112211222121222121121121111222111121211222221222121222221211211121121111111111111111111111111", "positions_angstrom": [[6.141, 8.973, 7.644], [10.496, 3.884, 12.357], [9.391, 1.949, 9.404], [10.166, 5.298, 6.598], [0.946, 7.859, 10.273], [6.963, 2.756, 8.757], [8.345, 3.204, 9.558], [1.301, 1.763, 14.94], [1.742, 6.793, 5.826], [4.692, 8.581, 10.681], [8.683, 5.002, 7.204], [8.487, 0.168, 11.347], [9.111, 3.048, 12.552], [0.845, 5.478, 17.292], [5.403, 3.307, 6.799], [3.148, 7.397, 8.003], [1.824, 9.548, 8.327], [3.17, 6.574, 6.598], [3.683, 3.306, 8.777], [4.172, 9.455, 9.394], [6.278, 8.653, 11.094], [8.249, 3.457, 13.829], [8.888, 7.768, 10.905], [3.733, 3.202, 10.424], [4.377, 6.988, 10.522], [0.199, 6.823, 6.349], [8.494, 9.266, 6.92], [4.538, 7.1, 5.87], [6.724, 8.22, 5.349], [2.047, 5.009, 13.422], [2.287, 3.538, 11.134], [7.877, 6.436, 6.983], [0.592, 8.653, 8.914], [4.179, 1.739, 10.896], [10.077, 9.801, 9.398], [9.004, 0.406, 9.837], [10.405, 7.958, 11.511], [8.516, 8.291, 14.37], [7.638, 0.006, 9.158], [7.409, 7.528, 11.521], [7.807, 7.793, 15.722], [3.407, 5.007, 6.85], [8.854, 4.558, 8.778], [7.824, 2.188, 16.51], [5.357, 8.448, 6.287], [9.793, 5.407, 14.936], [4.016, 9.436, 6.629], [2.371, 1.814, 16.167], [8.147, 7.855, 6.138], [7.968, 3.675, 6.519], [6.979, 1.038, 6.811], [7.304, 10.127, 7.632], [2.898, 2.132, 17.643], [5.349, 5.697, 10.273], [6.586, 10.055, 16.337], [4.506, 4.257, 7.766], [0.11, 7.644, 7.75], [5.345, 5.358, 8.679], [7.695, 7.546, 13.137], [3.329, 9.028, 8.078], [9.567, 7.525, 5.37], [6.842, 2.643, 7.147], [8.234, 3.315, 11.18], [9.786, 1.552, 12.856], [3.792, 9.024, 12.018], [9.361, 0.008, 12.682], [4.75, 4.375, 10.982], [10.384, 9.514, 17.039], [6.784, 6.126, 10.937], [1.582, 3.72, 12.569], [0.044, 9.435, 12.251], [1.973, 2.363, 13.511], [10.335, 3.644, 24.649], [3.065, 9.406, 18.965], [6.74, 6.734, 18.606], [10.333, 10.334, 23.124], [5.083, 9.216, 22.836], [6.913, 5.441, 20.906], [3.521, 4.074, 19.602], [5.082, 6.494, 22.637], [5.084, 3.964, 22.827], [6.831, 3.645, 24.646], [3.004, 5.268, 21.038], [8.583, 9.219, 22.831], [5.036, 1.326, 20.391], [6.833, 5.083, 23.117], [10.336, 6.45, 24.589], [10.331, 1.201, 24.601], [5.439, 3.257, 19.826], [1.582, 9.214, 22.832], [4.782, 5.574, 19.057], [1.788, 5.406, 16.004], [1.582, 7.742, 24.221], [3.396, 10.472, 20.844], [10.173, 4.036, 19.462], [8.584, 3.969, 22.835], [8.28, 3.119, 19.53], [1.389, 0.153, 19.024], [4.977, 8.661, 18.661], [10.32, 9.292, 19.211], [5.091, 1.243, 22.64], [8.583, 6.497, 22.634], [3.33, 8.89, 24.651], [6.836, 0.515, 21.041], [2.679, 9.249, 16.855], [10.446, 2.49, 20.695], [6.83, 4.628, 19.058], [1.583, 2.495, 24.226], [8.382, 7.034, 20.57], [5.082, 7.743, 24.224], [3.476, 7.779, 20.45], [1.849, 2.753, 18.799], [10.335, 5.081, 23.118], [3.334, 6.448, 24.593], [1.588, 6.492, 22.635], [10.331, 8.892, 24.648], [3.333, 10.328, 23.123], [8.417, 6.801, 17.36], [6.832, 6.451, 24.592], [6.833, 8.892, 24.65], [8.584, 1.249, 22.64], [1.647, 1.401, 20.543], [1.585, 3.962, 22.831], [8.907, 0.4, 18.759], [3.334, 3.642, 24.648], [3.334, 5.08, 23.118], [8.582, 7.747, 24.219], [5.085, 2.497, 24.222], [3.336, 1.2, 24.592], [8.627, 1.356, 20.547], [1.579, 1.242, 22.643], [0.076, 5.228, 21.004], [6.696, 8.106, 20.906], [6.833, 10.335, 23.125], [8.894, 3.708, 15.716], [10.27, 7.819, 20.76], [10.327, 4.181, 17.39], [8.584, 2.496, 24.226], [4.937, 6.63, 15.144], [10.223, 0.004, 20.974], [6.838, 1.202, 24.6], [3.853, 3.478, 17.499], [8.527, 9.884, 13.93], [1.555, 6.722, 20.533], [3.74, 0.99, 18.43], [10.472, 2.493, 15.325], [4.155, 7.691, 13.578], [5.292, 7.287, 19.977], [0.794, 6.253, 14.28], [6.235, 1.105, 18.695], [10.12, 8.027, 14.652], [7.463, 0.678, 17.469], [1.566, 5.38, 18.797], [8.846, 5.586, 19.162], [8.65, 8.236, 18.814], [1.152, 9.13, 15.793], [4.156, 5.038, 16.177], [2.99, 0.61, 12.196], [1.242, 0.149, 14.623], [10.449, 6.81, 17.183], [1.509, 8.128, 19.005], [3.324, 2.511, 20.88], [2.02, 7.692, 14.723], [0.286, 6.764, 12.5], [7.631, 4.888, 16.975], [5.405, 8.328, 16.402]]}, "structure_after_r2SCAN": {"cell_angstrom": [10.5, 10.5, 30.0], "elements": "O O O O O O Si Si O Si Si O Si Si O O O Si O O O O O Si O Si O O O O O O Si O O Si Si Si O Si O O O O Si O O O Si O O Si Si Si O Si O O O Si O Si O O O Si O O O Si O O O Hf O Hf O O Hf O O O O O Hf Hf O O O O O O Hf O Hf O O O O Hf O O O O O O Hf Hf Hf Hf O O Hf O O O Hf Hf O O O Hf O O O Hf Hf Hf O Hf O O O Hf Hf O O Hf O O O O O Hf O O Hg Ta Ta O O Ta O O O Ta Hg Hg O O O O O O O Hg", "tags": "0100101101011100000011111000011001011101100101010000111000100011111111112112211222121222121121121111222111121211222221222121222221211211121121111111111111111111111111", "positions_angstrom": [[6.141, 8.973, 7.644], [10.469, 3.945, 12.295], [9.391, 1.949, 9.404], [10.166, 5.298, 6.598], [0.951, 7.89, 10.28], [6.963, 2.756, 8.757], [8.344, 3.204, 9.56], [1.233, 1.904, 14.949], [1.742, 6.793, 5.826], [4.684, 8.595, 10.688], [8.683, 5.002, 7.204], [8.474, 0.223, 11.329], [9.081, 3.132, 12.551], [0.763, 5.741, 17.258], [5.403, 3.307, 6.799], [3.148, 7.397, 8.003], [1.824, 9.548, 8.327], [3.17, 6.574, 6.598], [3.683, 3.306, 8.777], [4.172, 9.455, 9.394], [6.269, 8.676, 11.076], [8.222, 3.611, 13.801], [8.878, 7.815, 10.879], [3.719, 3.225, 10.429], [4.372, 7.004, 10.523], [0.199, 6.823, 6.349], [8.494, 9.266, 6.92], [4.538, 7.1, 5.87], [6.724, 8.22, 5.349], [2.007, 5.098, 13.411], [2.286, 3.599, 11.136], [7.877, 6.436, 6.983], [0.592, 8.653, 8.914], [4.134, 1.747, 10.894], [10.077, 9.801, 9.398], [9.006, 0.412, 9.829], [10.387, 8.025, 11.505], [8.45, 8.39, 14.328], [7.638, 0.006, 9.158], [7.403, 7.554, 11.498], [7.69, 7.986, 15.671], [3.407, 5.007, 6.85], [8.854, 4.558, 8.778], [7.74, 2.368, 16.395], [5.357, 8.448, 6.287], [9.743, 5.572, 14.899], [4.016, 9.436, 6.629], [2.353, 2.011, 16.122], [8.147, 7.855, 6.138], [7.968, 3.675, 6.519], [6.979, 1.038, 6.811], [7.304, 10.127, 7.632], [2.849, 2.393, 17.596], [5.342, 5.712, 10.275], [6.416, 10.256, 16.396], [4.506, 4.257, 7.766], [0.11, 7.644, 7.75], [5.345, 5.358, 8.679], [7.674, 7.586, 13.108], [3.329, 9.028, 8.078], [9.567, 7.525, 5.37], [6.842, 2.643, 7.147], [8.202, 3.335, 11.168], [9.725, 1.631, 12.88], [3.784, 9.086, 11.999], [9.328, 0.086, 12.673], [4.754, 4.384, 10.977], [10.242, 9.807, 17.009], [6.782, 6.15, 10.917], [1.549, 3.811, 12.555], [0.016, 9.514, 12.232], [1.902, 2.452, 13.496], [10.167, 4.088, 24.612], [2.948, 9.711, 18.983], [6.57, 7.059, 18.456], [10.165, 10.779, 23.086], [4.916, 9.66, 22.799], [6.659, 5.918, 20.807], [3.343, 4.429, 19.553], [4.915, 6.938, 22.6], [4.916, 4.409, 22.79], [6.664, 4.089, 24.609], [2.856, 5.643, 20.993], [8.415, 9.664, 22.794], [4.89, 1.708, 20.347], [6.665, 5.527, 23.08], [10.168, 6.895, 24.552], [10.163, 1.645, 24.563], [5.276, 3.633, 19.807], [1.415, 9.659, 22.795], [4.608, 5.926, 18.984], [1.742, 5.558, 16.01], [1.415, 8.187, 24.184], [3.233, 10.856, 20.822], [9.988, 4.432, 19.454], [8.416, 4.414, 22.798], [8.106, 3.512, 19.541], [1.27, 0.477, 18.979], [4.838, 8.956, 18.694], [10.185, 9.665, 19.194], [4.923, 1.688, 22.602], [8.416, 6.941, 22.597], [3.162, 9.335, 24.614], [6.679, 0.904, 21.002], [2.553, 9.448, 16.865], [10.313, 2.879, 20.618], [6.652, 4.973, 18.975], [1.416, 2.94, 24.188], [8.27, 7.423, 20.537], [4.915, 8.188, 24.186], [3.351, 8.143, 20.478], [1.786, 3.044, 18.699], [10.168, 5.525, 23.08], [3.166, 6.892, 24.556], [1.42, 6.936, 22.598], [10.164, 9.336, 24.611], [3.165, 10.773, 23.086], [8.322, 7.067, 17.332], [6.665, 6.895, 24.555], [6.666, 9.337, 24.612], [8.417, 1.694, 22.603], [1.499, 1.757, 20.49], [1.417, 4.407, 22.794], [8.755, 0.724, 18.758], [3.167, 4.086, 24.611], [3.166, 5.525, 23.081], [8.415, 8.191, 24.182], [4.917, 2.941, 24.185], [3.168, 1.644, 24.555], [8.468, 1.74, 20.51], [1.412, 1.687, 22.605], [-0.124, 5.667, 20.968], [6.594, 8.505, 20.798], [6.666, 10.779, 23.087], [8.827, 3.907, 15.7], [10.128, 8.249, 20.759], [10.189, 4.492, 17.386], [8.416, 2.941, 24.189], [4.929, 6.83, 15.152], [10.085, 0.422, 20.939], [6.67, 1.646, 24.563], [3.821, 3.727, 17.457], [8.439, 9.972, 13.876], [1.415, 7.101, 20.519], [3.667, 1.254, 18.413], [10.433, 2.696, 15.34], [4.126, 7.847, 13.606], [5.162, 7.562, 20.03], [0.782, 6.381, 14.278], [6.14, 1.536, 18.643], [10.048, 8.153, 14.608], [7.32, 0.932, 17.444], [1.427, 5.684, 18.786], [8.667, 5.947, 19.141], [8.566, 8.53, 18.732], [1.021, 9.258, 15.84], [4.149, 5.237, 16.129], [2.949, 0.685, 12.234], [1.136, 0.284, 14.662], [10.421, 7.108, 17.067], [1.366, 8.456, 18.998], [3.157, 2.887, 20.838], [1.962, 7.844, 14.723], [0.27, 6.839, 12.486], [7.541, 5.116, 16.953], [5.291, 8.475, 16.534]]}, "run_times": ["melt and quench of 2 cells with the learned potential PET-MAD, 64 runs (166 atoms): 2,967 to 5,848 s each on 4 vCPUs (AMD EPYC, Intel Xeon).", "r²SCAN relaxation, 120 runs (166 atoms): 178 to 1,209 s each on 16 vCPUs (AMD EPYC, Intel Xeon).", "HSE06 single point, 3 runs (166 atoms): 631 to 930 s each on 16 vCPUs (AMD EPYC, Intel Xeon)."]}